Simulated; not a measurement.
{"material": "amorphous SiO₂/largely crystalline HfO₂ with an oxide layer of 75% Ba and 25% Pb", "family": "dipole layers between amorphous silica and largely crystalline hafnia", "design": {"dopant": "Pb", "codopant": "Ba", "share": 75}, "added_cations_1e14_per_cm2": {"Ba": 5.44, "Pb": 1.81}, "method": "Learned potentials made this structure. NEP89 quenched the two films, and PET-MAD relaxed them, and then, with every mass set to 25 u, melted the middle of the stack at 5000 K, held it at 3200 K for 4.5 ps, cooled it to 1400 K in 9 ps and then to 100 K, and relaxed it. r²SCAN at 500 eV (PAW, Γ point, dipole correction) then relaxed it for up to 12 steps, towards 0.12 eV/Å. Atoms tagged 0 stayed where the potentials put them, and those tagged 2 moved as one body. The undoped stacks' and crystalline oxides' values were calculated beforehand in the DFT code, with the same PAW files. A threshold shift is the vacuum step of a blank, which is the same stack with a layer of HfO₂, less this stack's.", "check_against_measurements": "This method missed its check: for six elements, differences between mean shifts were 0.32 V off, where 0.25 was allowed and predicting no change gives 0.44. That supports a large change's direction, and not its size. The other quantities are unchecked. No measured shift was compared for Ba. No measured shift was compared for Pb.", "limits": "There is no silicon channel, gate metal or fixed charge, and the layer was put at the interface by hand. The potentials have no explicit long-range electrostatics. PET-MAD's energies favour large dipoles more than r²SCAN's do, so it probably exaggerates differences between layers. The slab's free faces can set its gap. The melt's height is fixed by an assumed volume for each oxide, which the added thickness mostly repeats.", "note": "This is one small glass. Its step scatters from glass to glass by 0.6 to 1.2 V, depending on the layer, so only the mean of many is a prediction. A state's shares are as the DFT code divides it among the atoms, and another division would give other shares.", "zero_of_the_shifts": "The blank only adds HfO₂ to HfO₂, which should shift nothing, yet its vacuum step lies 0.26 ± 0.05 V from that of the stack with no layer, for an unknown cause. So the zero of these shifts is unsure by about that much, and those from the blank were mostly more negative than the measured ones.", "threshold_shift_of_all_cells_V": {"mean": -1.368, "standard_error": 0.085, "cells": 128, "mean_from_the_stack_with_no_layer": -1.103}, "r2SCAN": {"vacuum_step_hafnia_less_silica_eV": 0.387, "slab_gap_eV": 3.847, "highest_filled_state_shares": {"O": 0.95, "Si": 0.0, "Hf": 0.05, "Ba": 0.0, "Pb": 0.0}, "lowest_empty_state_shares": {"O": 0.69, "Si": 0.21, "Hf": 0.0, "Ba": 0.05, "Pb": 0.04}, "threshold_shift_V": -1.849, "largest_force_left_eV_per_angstrom": 0.086, "dopants": {"Ba": {"effective_coordination_number": 5.51, "oxygen_bond_angstrom": 2.711, "share_of_its_oxygens_on_Si": 0.46, "share_of_its_oxygens_on_Hf": 0.64}, "Pb": {"effective_coordination_number": 3.54, "oxygen_bond_angstrom": 2.379, "share_of_its_oxygens_on_Si": 0.71, "share_of_its_oxygens_on_Hf": 0.57}}, "Si_O_Si_bridges": 42, "oxygens_on_one_Si": 12, "O_O_bonds": 0}, "structure_from_the_learned_potentials": {"cell_angstrom": [10.5, 10.5, 30.0], "elements": "O Si O O O O O O O O O O O Si Si Si O O Si Si O O O O Si Si O Si Si O Si O Si O O O O Si O Si Si O O O Si O O O O O Si O O O O O O O Si O Si O Si O O Si Si Si Si O O O Hf O O Hf Hf O O O O O O O O O O O O Hf O O O Hf O Hf O O O O O O Hf O Hf O O Hf Hf Hf O O Hf O O O Hf Hf O O O O Hf O Hf Hf O Hf O Hf O Hf O O Hf Hf O O O Hf O O O Hf Ba O O Ba Ba Ba Ba Pb O O O O Pb O O Ba", "tags": "0110011100010000110011011111000110010011100000101001011000011110001100111112112222211121222111121121222111221121222211221121212211222112221112121111111111111111", "positions_angstrom": [[9.02, 7.674, 6.286], [8.153, 6.831, 14.483], [3.518, 7.018, 10.708], [6.569, 7.898, 8.896], [5.704, 0.952, 7.938], [2.08, 0.155, 13.254], [7.207, 10.292, 10.093], [2.756, 1.846, 9.615], [7.184, 9.766, 6.348], [5.627, 4.313, 5.72], [6.888, 3.154, 7.605], [10.276, 4.706, 12.9], [9.786, 10.264, 6.246], [10.114, 6.482, 6.624], [3.222, 9.884, 6.566], [6.782, 3.162, 5.976], [6.956, 5.967, 13.799], [8.071, 9.973, 12.926], [4.653, 4.762, 6.986], [9.652, 3.538, 6.261], [5.83, 6.106, 10.652], [10.394, 9.596, 12.01], [3.261, 10.345, 8.118], [5.848, 2.652, 9.999], [4.829, 6.884, 11.679], [2.399, 6.161, 9.945], [2.012, 10.044, 10.559], [8.968, 8.793, 12.337], [9.175, 4.836, 8.883], [6.327, 1.685, 5.486], [5.993, 0.391, 6.414], [5.74, 1.33, 12.216], [1.515, 9.562, 12.145], [0.166, 2.249, 6.119], [3.303, 5.57, 6.561], [1.063, 5.969, 10.847], [5.41, 5.811, 7.952], [2.508, 6.942, 6.978], [3.831, 3.135, 11.601], [5.734, 4.901, 13.581], [7.757, 8.884, 9.613], [2.224, 7.022, 8.571], [3.272, 8.268, 6.486], [9.987, 6.098, 8.216], [8.67, 9.215, 6.777], [1.891, 0.118, 5.945], [8.494, 8.161, 10.875], [4.352, 3.371, 7.822], [6.277, 3.889, 12.363], [10.084, 5.055, 5.814], [0.534, 0.724, 6.648], [9.629, 4.284, 10.328], [1.067, 7.062, 6.267], [5.116, 4.09, 14.772], [4.526, 5.828, 12.889], [8.748, 9.251, 8.398], [8.274, 3.358, 5.405], [9.363, 3.619, 7.844], [5.638, 2.512, 8.411], [2.851, 4.608, 9.635], [5.398, 2.758, 11.617], [1.68, 9.147, 15.548], [0.301, 4.639, 11.424], [4.597, 10.316, 5.846], [0.81, 0.624, 8.278], [6.348, 6.304, 9.152], [2.673, 3.223, 10.488], [1.945, 0.198, 14.934], [2.168, 0.381, 9.168], [7.698, 5.417, 9.147], [9.126, 7.527, 13.359], [1.262, 3.302, 11.257], [0.962, 5.812, 17.784], [9.125, 9.866, 19.236], [6.267, 6.03, 16.734], [1.988, 0.704, 24.163], [1.943, 8.197, 19.819], [0.247, 3.453, 20.852], [3.737, 7.102, 24.594], [3.737, 9.909, 24.535], [7.236, 9.911, 24.543], [7.239, 1.853, 24.593], [3.738, 4.66, 24.54], [7.525, 2.96, 16.593], [5.186, 6.062, 19.982], [5.212, 2.672, 18.67], [8.978, 4.707, 22.587], [3.734, 3.436, 20.893], [8.986, 7.428, 22.779], [8.987, 0.706, 24.165], [5.486, 9.955, 22.581], [2.055, 4.153, 18.455], [0.773, 1.172, 15.394], [6.259, 7.957, 16.894], [7.182, 4.461, 18.888], [1.988, 5.954, 24.167], [7.211, 3.339, 21.041], [4.585, 8.343, 15.759], [8.976, 9.955, 22.581], [3.37, 0.482, 15.735], [7.235, 4.662, 24.548], [5.486, 4.706, 22.586], [5.489, 0.705, 24.166], [8.587, 1.964, 19.301], [5.661, 7.94, 20.029], [8.898, 5.997, 20.369], [3.737, 1.85, 24.593], [0.238, 3.291, 23.067], [7.825, 4.824, 17.041], [1.964, 4.352, 20.418], [1.985, 4.702, 22.584], [1.56, 6.194, 19.95], [3.739, 8.54, 23.064], [1.988, 2.176, 22.775], [5.488, 7.427, 22.781], [1.985, 9.951, 22.58], [6.929, 1.68, 18.076], [8.904, 4.105, 20.058], [0.235, 9.91, 24.532], [0.238, 7.102, 24.593], [3.727, 8.472, 20.825], [6.898, 0.074, 16.912], [0.238, 8.539, 23.063], [2.421, 7.41, 17.8], [7.238, 3.296, 23.07], [9.081, 7.821, 19.761], [7.239, 7.104, 24.595], [3.738, 3.291, 23.067], [0.268, 8.482, 20.884], [8.245, 0.359, 20.569], [0.239, 1.851, 24.592], [8.986, 5.956, 24.17], [5.49, 2.178, 22.781], [10.321, 7.526, 18.215], [5.598, 4.15, 20.157], [5.489, 5.955, 24.171], [8.988, 2.179, 22.779], [0.236, 4.66, 24.538], [4.885, 8.759, 18.34], [3.205, 9.126, 17.068], [6.473, 0.474, 19.822], [1.988, 7.425, 22.777], [7.276, 7.717, 18.641], [7.237, 8.545, 23.067], [3.994, 0.727, 20.387], [7.36, 8.666, 20.98], [1.385, 5.251, 15.918], [4.834, 10.016, 10.537], [9.644, 9.856, 16.679], [8.441, 1.501, 11.415], [5.9, 10.251, 14.312], [2.675, 7.068, 14.412], [5.289, 8.296, 12.223], [9.685, 4.695, 18.076], [7.638, 8.115, 15.384], [2.068, 8.154, 12.569], [10.364, 3.861, 14.956], [8.919, 5.794, 15.487], [2.31, 9.894, 18.743], [3.562, 3.227, 16.48]]}, "structure_after_r2SCAN": {"cell_angstrom": [10.5, 10.5, 30.0], "elements": "O Si O O O O O O O O O O O Si Si Si O O Si Si O O O O Si Si O Si Si O Si O Si O O O O Si O Si Si O O O Si O O O O O Si O O O O O O O Si O Si O Si O O Si Si Si Si O O O Hf O O Hf Hf O O O O O O O O O O O O Hf O O O Hf O Hf O O O O O O Hf O Hf O O Hf Hf Hf O O Hf O O O Hf Hf O O O O Hf O Hf Hf O Hf O Hf O Hf O O Hf Hf O O O Hf O O O Hf Ba O O Ba Ba Ba Ba Pb O O O O Pb O O Ba", "tags": "0110011100010000110011011111000110010011100000101001011000011110001100111112112222211121222111121121222111221121222211221121212211222112221112121111111111111111", "positions_angstrom": [[9.02, 7.674, 6.286], [8.062, 6.722, 14.414], [3.543, 7.029, 10.65], [6.569, 7.898, 8.896], [5.704, 0.952, 7.938], [1.997, 0.12, 13.181], [7.224, 10.283, 10.116], [2.762, 1.84, 9.603], [7.184, 9.766, 6.348], [5.627, 4.313, 5.72], [6.888, 3.154, 7.605], [10.292, 4.718, 12.878], [9.786, 10.264, 6.246], [10.114, 6.482, 6.624], [3.222, 9.884, 6.566], [6.782, 3.162, 5.976], [6.869, 5.915, 13.664], [8.047, 9.876, 12.949], [4.653, 4.762, 6.986], [9.652, 3.538, 6.261], [5.824, 6.071, 10.639], [10.358, 9.494, 11.982], [3.261, 10.345, 8.118], [5.816, 2.629, 9.991], [4.823, 6.858, 11.655], [2.412, 6.152, 9.938], [1.978, 10.025, 10.525], [8.935, 8.703, 12.329], [9.175, 4.836, 8.883], [6.327, 1.685, 5.486], [5.993, 0.391, 6.414], [5.718, 1.267, 12.18], [1.482, 9.502, 12.087], [0.166, 2.249, 6.119], [3.303, 5.57, 6.561], [1.072, 5.954, 10.824], [5.41, 5.811, 7.952], [2.508, 6.942, 6.978], [3.804, 3.077, 11.616], [5.649, 4.843, 13.51], [7.759, 8.878, 9.615], [2.224, 7.022, 8.571], [3.272, 8.268, 6.486], [9.987, 6.098, 8.216], [8.67, 9.215, 6.777], [1.891, 0.118, 5.945], [8.466, 8.104, 10.855], [4.352, 3.371, 7.822], [6.253, 3.839, 12.315], [10.084, 5.055, 5.814], [0.534, 0.724, 6.648], [9.625, 4.283, 10.317], [1.067, 7.062, 6.267], [5.003, 3.992, 14.651], [4.449, 5.785, 12.82], [8.748, 9.251, 8.398], [8.274, 3.358, 5.405], [9.363, 3.619, 7.844], [5.638, 2.512, 8.411], [2.878, 4.598, 9.641], [5.371, 2.701, 11.603], [1.45, 9.019, 15.372], [0.298, 4.632, 11.405], [4.597, 10.316, 5.846], [0.81, 0.624, 8.278], [6.348, 6.304, 9.152], [2.67, 3.212, 10.486], [1.776, 0.078, 14.846], [2.168, 0.381, 9.168], [7.698, 5.417, 9.147], [9.082, 7.424, 13.33], [1.248, 3.292, 11.225], [0.685, 5.57, 17.608], [8.881, 9.62, 19.074], [6.071, 5.862, 16.494], [1.724, 0.439, 23.93], [1.673, 7.948, 19.625], [-0.014, 3.197, 20.622], [3.473, 6.838, 24.362], [3.473, 9.645, 24.303], [6.972, 9.647, 24.31], [6.975, 1.588, 24.361], [3.474, 4.396, 24.308], [7.248, 2.722, 16.358], [4.885, 5.806, 19.735], [4.918, 2.43, 18.453], [8.714, 4.442, 22.354], [3.466, 3.18, 20.664], [8.722, 7.164, 22.547], [8.723, 0.442, 23.933], [5.222, 9.69, 22.349], [1.78, 3.898, 18.246], [0.609, 1.073, 15.268], [6.036, 7.782, 16.724], [6.896, 4.182, 18.649], [1.724, 5.69, 23.935], [6.943, 3.078, 20.808], [4.335, 8.126, 15.571], [8.713, 9.691, 22.349], [3.18, 0.309, 15.688], [6.972, 4.398, 24.316], [5.223, 4.442, 22.354], [5.225, 0.441, 23.934], [8.321, 1.716, 19.062], [5.386, 7.677, 19.842], [8.564, 5.724, 20.124], [3.473, 1.586, 24.36], [-0.026, 3.027, 22.835], [7.557, 4.581, 16.842], [1.702, 4.093, 20.202], [1.721, 4.438, 22.352], [1.3, 5.94, 19.721], [3.476, 8.276, 22.832], [1.724, 1.911, 22.543], [5.224, 7.163, 22.549], [1.721, 9.687, 22.347], [6.646, 1.457, 17.878], [8.645, 3.827, 19.839], [-0.029, 9.646, 24.3], [-0.026, 6.838, 24.36], [3.458, 8.214, 20.611], [6.625, -0.171, 16.736], [-0.026, 8.275, 22.831], [2.128, 7.204, 17.578], [6.974, 3.032, 22.838], [8.804, 7.558, 19.572], [6.975, 6.84, 24.363], [3.474, 3.027, 22.834], [0.001, 8.197, 20.671], [7.969, 0.125, 20.368], [-0.025, 1.587, 24.36], [8.722, 5.692, 23.938], [5.226, 1.914, 22.549], [10.02, 7.273, 18.012], [5.325, 3.905, 19.945], [5.225, 5.691, 23.938], [8.724, 1.915, 22.546], [-0.028, 4.396, 24.306], [4.62, 8.532, 18.16], [2.97, 8.92, 16.925], [6.206, 0.243, 19.595], [1.724, 7.161, 22.545], [6.993, 7.484, 18.46], [6.973, 8.28, 22.835], [3.725, 0.481, 20.195], [7.088, 8.419, 20.764], [1.188, 4.984, 15.762], [4.837, 9.962, 10.482], [9.465, 9.713, 16.567], [8.42, 1.442, 11.6], [5.723, 10.092, 14.226], [2.469, 6.905, 14.318], [5.312, 8.264, 12.178], [9.426, 4.425, 17.865], [7.505, 7.986, 15.3], [2.104, 8.119, 12.478], [10.151, 3.682, 14.847], [8.772, 5.633, 15.395], [2.036, 9.664, 18.572], [3.346, 3.076, 16.31]]}, "run_times": ["melt and quench of 2 cells with the learned potential PET-MAD, 64 runs (160 atoms): 2,989 to 5,808 s each on 4 vCPUs (AMD EPYC, Intel Xeon).", "r²SCAN relaxation, 128 runs (160 atoms): 133 to 1,210 s each on 16 vCPUs (AMD EPYC, Intel Xeon).", "HSE06 single point, 4 runs (160 atoms): 426 to 1,100 s each on 16 vCPUs (AMD EPYC, Intel Xeon)."]}